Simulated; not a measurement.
{"formula": "CoRh12Ir3", "space_group": "P4/mmm", "property": "altermagnetism and spin splitting", "method": {"name": "r²SCAN", "program": "dft", "known_error": "Its classing of a given order agreed with a second analysis for all 137 antiferromagnets in our tests, so it is as sure as the calculated order and structure."}, "notes": ["In the calculated order, spins are opposed in half of the Co–Co pairs at 3.80 Å and in all at 5.38 Å. The real crystal's pattern can be another.", "The values leave out spin–orbit coupling.", "The remaining notes are on the crystal's structure and ground state.", "r²SCAN puts the magnetic metals Cr, Fe and Co too low in energy beside many of their compounds, so one that has been made can seem unstable, most of all where that element is among its competing phases.", "r²SCAN can give a metal moments that are too large, or that the real one lacks, and can choose the wrong order."], "values": {"is_altermagnet": false, "largest_spin_moment_within_a_sphere_μB": 2.19}, "structure": {"cell": {"a": 3.801, "c": 15.146}, "sites": [["Co", "1a", 0, 0, 0], ["Rh", "1c", 0.5, 0.5, 0], ["Rh", "1d", 0.5, 0.5, 0.5], ["Rh", "2h", 0.5, 0.5, 0.2488], ["Rh", "4i", 0, 0.5, 0.1225], ["Rh", "4i", 0, 0.5, 0.3738], ["Ir", "1b", 0, 0, 0.5], ["Ir", "2g", 0, 0, 0.2471]], "relaxed_in": "r²SCAN", "starting_structure": "a calculated one from the Alexandria database"}, "ground_state": {"method": "r²SCAN", "program": "dft", "energy_above_hull_meV_per_atom": 19, "magnetic_order": "antiferromagnetic"}, "notes_on_the_results": {"notes": ["It isn't an altermagnet, since a translation takes one spin's atoms to the other's, which makes the two spins' bands the same at every k-point. None of the orders that were searched is one."]}}